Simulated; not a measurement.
{"material": "amorphous SiO₂/largely crystalline HfO₂ with an oxide layer of 75% P and 25% Ba", "family": "dipole layers between amorphous silica and largely crystalline hafnia", "design": {"dopant": "P", "codopant": "Ba", "share": 25}, "added_cations_1e14_per_cm2": {"Ba": 1.81, "P": 5.44}, "method": "Learned potentials made this structure. NEP89 quenched the two films, and PET-MAD relaxed them, and then, with every mass set to 25 u, melted the middle of the stack at 5000 K, held it at 3200 K for 4.5 ps, cooled it to 1400 K in 9 ps and then to 100 K, and relaxed it. r²SCAN at 500 eV (PAW, Γ point, dipole correction) then relaxed it for up to 12 steps, towards 0.12 eV/Å. Atoms tagged 0 stayed where the potentials put them, and those tagged 2 moved as one body. The undoped stacks' and crystalline oxides' values were calculated beforehand in the DFT code, with the same PAW files. A threshold shift is the vacuum step of a blank, which is the same stack with a layer of HfO₂, less this stack's. In trials with P alone, no chain of bonds joined the silica to the hafnia in 3 of 16 cells. The shift of such a cell is that of two separate faces with the oxide between them, and not of a bonded gate stack.", "check_against_measurements": "This method missed its check: for six elements, differences between mean shifts were 0.32 V off, where 0.25 was allowed and predicting no change gives 0.44. That supports a large change's direction, and not its size. The other quantities are unchecked. No measured shift was compared for Ba. No measured shift was compared for P.", "limits": "There is no silicon channel, gate metal or fixed charge, and the layer was put at the interface by hand. The potentials have no explicit long-range electrostatics. PET-MAD's energies favour large dipoles more than r²SCAN's do, so it probably exaggerates differences between layers. The slab's free faces can set its gap. The melt's height is fixed by an assumed volume for each oxide, which the added thickness mostly repeats.", "note": "This is one small glass. Its step scatters from glass to glass by 0.6 to 1.2 V, depending on the layer, so only the mean of many is a prediction. A state's shares are as the DFT code divides it among the atoms, and another division would give other shares.", "zero_of_the_shifts": "The blank only adds HfO₂ to HfO₂, which should shift nothing, yet its vacuum step lies 0.26 ± 0.05 V from that of the stack with no layer, for an unknown cause. So the zero of these shifts is unsure by about that much, and those from the blank were mostly more negative than the measured ones.", "threshold_shift_of_all_cells_V": {"mean": -0.817, "standard_error": 0.097, "cells": 127, "mean_from_the_stack_with_no_layer": -0.553}, "r2SCAN": {"vacuum_step_hafnia_less_silica_eV": -1.338, "slab_gap_eV": 3.706, "highest_filled_state_shares": {"O": 0.96, "Si": 0.0, "Hf": 0.01, "Ba": 0.0, "P": 0.02}, "lowest_empty_state_shares": {"O": 0.44, "Si": 0.0, "Hf": 0.56, "Ba": 0.0, "P": 0.0}, "threshold_shift_V": -0.59, "largest_force_left_eV_per_angstrom": 0.104, "dopants": {"Ba": {"effective_coordination_number": 4.66, "oxygen_bond_angstrom": 2.709, "share_of_its_oxygens_on_Si": 0.18, "share_of_its_oxygens_on_Hf": 0.36}, "P": {"effective_coordination_number": 3.85, "oxygen_bond_angstrom": 1.535, "share_of_its_oxygens_on_Si": 0.14, "share_of_its_oxygens_on_Hf": 0.43}}, "Si_O_Si_bridges": 46, "oxygens_on_one_Si": 4, "O_O_bonds": 0}, "structure_from_the_learned_potentials": {"cell_angstrom": [10.5, 10.5, 30.0], "elements": "O O O O Si O O Si Si Si O O Si O O O O Si Si O O O O O Si Si O Si O O O O O Si Si Si O Si Si Si Si O O O O O O Si O O O O O O O O O O Si Si Si O O Si O O Si O O O Si O O O O O Hf O O Hf O O O O Hf O O O O O O O Hf O Hf O Hf O O Hf O O Hf Hf Hf Hf O Hf Hf O O Hf O O Hf O O O O O O Hf Hf O Hf O O O O O Hf Hf Hf O O Hf O Hf O O Hf O O O O O Ba O P O P O O Ba O P P O O O O P O O O O O P O", "tags": "1011010000011000100100010110010101111111100011011001010111101110100100012111122221221221111122111222111211122112121221212111211212122222122112221111111111111111111111111", "positions_angstrom": [[1.58, 9.032, 12.42], [8.428, 9.501, 7.316], [1.184, 2.52, 9.562], [0.68, 6.502, 12.673], [6.46, 1.243, 5.839], [7.123, 6.5, 11.558], [7.334, 5.438, 5.556], [0.918, 10.482, 6.354], [5.293, 10.36, 8.084], [8.407, 6.592, 6.015], [3.147, 2.494, 5.923], [9.124, 4.88, 12.258], [6.595, 7.883, 10.872], [2.041, 4.934, 5.893], [6.105, 4.55, 7.806], [6.341, 0.931, 7.432], [5.22, 10.406, 9.681], [0.314, 2.493, 8.166], [7.405, 8.448, 8.011], [1.918, 9.999, 9.962], [0.814, 1.424, 7.076], [8.409, 8.034, 5.184], [5.873, 8.886, 7.623], [4.625, 5.102, 10.086], [0.693, 5.272, 6.76], [5.281, 10.366, 11.308], [5.689, 1.37, 11.824], [3.574, 0.929, 5.968], [9.287, 2.164, 8.56], [5.347, 2.737, 9.547], [3.861, 0.274, 7.443], [3.821, 10.032, 11.853], [2.281, 0.068, 5.456], [0.616, 9.471, 9.158], [0.464, 8.084, 13.153], [0.15, 5.195, 11.877], [4.068, 6.265, 12.369], [1.082, 6.597, 9.527], [9.102, 1.269, 9.886], [7.54, 5.032, 12.154], [2.25, 10.198, 11.549], [7.872, 6.982, 7.507], [10.147, 10.115, 5.405], [5.003, 0.852, 5.17], [6.401, 9.249, 11.772], [0.291, 7.986, 9.666], [0.218, 3.897, 7.425], [6.382, 2.366, 10.734], [1.799, 1.242, 11.864], [9.927, 5.966, 5.99], [1.153, 6.205, 7.988], [5.068, 7.604, 10.362], [7.592, 0.254, 5.179], [2.516, 7.977, 16.728], [3.555, 4.084, 7.933], [7.547, 1.334, 10.231], [2.561, 6.736, 10.192], [6.966, 3.748, 11.336], [0.891, 2.397, 11.19], [6.264, 4.364, 6.174], [4.032, 6.435, 10.747], [9.816, 10.353, 9.594], [0.201, 5.493, 10.284], [4.898, 4.13, 8.847], [9.822, 1.882, 11.232], [6.743, 2.852, 5.725], [3.355, 4.049, 6.308], [1.017, 3.804, 11.991], [0.94, 9.397, 7.558], [4.732, 4.597, 5.619], [8.635, 9.6, 5.707], [7.514, 8.34, 9.625], [4.447, 9.538, 23.015], [5.58, 6.747, 14.329], [0.527, 0.686, 21.124], [2.52, 9.544, 18.942], [1.078, 6.487, 20.836], [7.216, 0.792, 24.775], [1.918, 9.537, 22.809], [0.676, 2.539, 24.397], [7.216, 7.795, 24.786], [4.871, 8.742, 19.388], [7.215, 4.288, 24.781], [4.772, 4.293, 24.823], [4.228, 0.143, 19.388], [4.772, 7.787, 24.826], [4.451, 2.541, 23.01], [3.577, 5.311, 18.276], [5.774, 1.467, 19.848], [7.517, 6.636, 18.635], [6.744, 3.699, 18.883], [5.48, 5.835, 20.072], [5.921, 2.539, 24.404], [9.694, 9.538, 23.018], [3.292, 7.47, 18.591], [3.214, 7.223, 14.436], [7.363, 2.468, 20.527], [4.774, 0.791, 24.826], [7.167, 6.048, 22.826], [5.919, 9.538, 24.407], [10.264, 2.408, 19.179], [0.154, 8.302, 20.744], [1.01, 2.667, 20.793], [0.67, 6.039, 24.4], [2.998, 3.404, 17.764], [1.69, 9.654, 20.744], [2.5, 3.03, 19.638], [3.333, 7.789, 23.295], [5.915, 6.04, 24.407], [8.153, 4.277, 21.146], [4.945, 3.607, 17.022], [8.58, 7.791, 23.308], [0.538, 4.56, 21.041], [7.165, 9.54, 22.822], [8.964, 9.563, 20.61], [4.45, 6.041, 23.007], [10.028, 4.293, 24.828], [1.472, 2.848, 16.572], [1.969, 7.792, 24.773], [5.056, 7.18, 17.438], [9.696, 6.043, 23.014], [7.293, 6.038, 20.628], [6.013, 2.096, 17.77], [3.3, 0.504, 21.114], [3.336, 4.29, 23.292], [3.96, 4.746, 14.423], [7.419, 9.461, 19.525], [1.922, 2.542, 22.809], [8.418, 0.919, 21.229], [1.969, 4.286, 24.766], [6.522, 8.42, 18.172], [3.338, 0.789, 23.292], [8.584, 4.291, 23.306], [10.029, 0.791, 24.826], [9.698, 2.543, 23.014], [0.674, 9.537, 24.399], [3.972, 1.592, 17.974], [8.586, 0.79, 23.304], [1.969, 0.787, 24.763], [5.569, 10.269, 17.321], [5.626, 5.304, 18.019], [1.92, 6.046, 22.813], [10.027, 7.787, 24.83], [7.171, 2.545, 22.82], [6.728, 5.328, 16.152], [10.449, 2.03, 14.644], [8.559, 0.362, 13.611], [8.303, 7.681, 21.246], [2.035, 7.196, 15.521], [9.56, 8.744, 12.996], [6.553, 10.31, 16.067], [1.444, 6.601, 18.962], [6.931, 4.83, 13.661], [9.615, 6.206, 16.813], [9.891, 10.363, 18.891], [9.566, 1.277, 18.424], [0.032, 2.61, 16.017], [9.642, 3.768, 16.363], [7.601, 9.258, 16.567], [6.093, 10.026, 14.688], [9.99, 1.323, 16.935], [4.18, 6.087, 13.92], [2.771, 7.694, 21.044], [8.105, 6.813, 14.7], [1.529, 5.833, 15.816], [0.934, 8.046, 14.781], [8.068, 1.586, 18.619], [6.908, 5.945, 14.786], [7.047, 1.296, 16.151]]}, "structure_after_r2SCAN": {"cell_angstrom": [10.5, 10.5, 30.0], "elements": "O O O O Si O O Si Si Si O O Si O O O O Si Si O O O O O Si Si O Si O O O O O Si Si Si O Si Si Si Si O O O O O O Si O O O O O O O O O O Si Si Si O O Si O O Si O O O Si O O O O O Hf O O Hf O O O O Hf O O O O O O O Hf O Hf O Hf O O Hf O O Hf Hf Hf Hf O Hf Hf O O Hf O O Hf O O O O O O Hf Hf O Hf O O O O O Hf Hf Hf O O Hf O Hf O O Hf O O O O O Ba O P O P O O Ba O P P O O O O P O O O O O P O", "tags": "1011010000011000100100010110010101111111100011011001010111101110100100012111122221221221111122111222111211122112121221212111211212122222122112221111111111111111111111111", "positions_angstrom": [[1.391, 9.093, 12.395], [8.428, 9.501, 7.316], [1.177, 2.532, 9.562], [0.639, 6.513, 12.54], [6.46, 1.243, 5.839], [7.033, 6.479, 11.516], [7.334, 5.438, 5.556], [0.918, 10.482, 6.354], [5.293, 10.36, 8.084], [8.407, 6.592, 6.015], [3.147, 2.494, 5.923], [9.043, 4.922, 12.284], [6.535, 7.873, 10.84], [2.041, 4.934, 5.893], [6.105, 4.55, 7.806], [6.341, 0.931, 7.432], [5.186, 10.398, 9.678], [0.314, 2.493, 8.166], [7.405, 8.448, 8.011], [1.85, 10.002, 9.953], [0.814, 1.424, 7.076], [8.409, 8.034, 5.184], [5.873, 8.886, 7.623], [4.582, 5.105, 10.083], [0.693, 5.272, 6.76], [5.19, 10.344, 11.303], [5.642, 1.34, 11.813], [3.574, 0.929, 5.968], [9.287, 2.164, 8.56], [5.315, 2.729, 9.543], [3.861, 0.274, 7.443], [3.726, 9.992, 11.814], [2.281, 0.068, 5.456], [0.56, 9.461, 9.146], [0.269, 8.067, 12.991], [0.062, 5.181, 11.829], [3.828, 6.374, 12.293], [1.002, 6.589, 9.514], [9.067, 1.259, 9.874], [7.459, 5.024, 12.123], [2.157, 10.211, 11.541], [7.872, 6.982, 7.507], [10.147, 10.115, 5.405], [5.003, 0.852, 5.17], [6.313, 9.221, 11.769], [0.206, 7.976, 9.639], [0.218, 3.897, 7.425], [6.352, 2.333, 10.722], [1.769, 1.264, 11.862], [9.927, 5.966, 5.99], [1.153, 6.205, 7.988], [5.017, 7.606, 10.296], [7.592, 0.254, 5.179], [1.924, 7.773, 16.692], [3.555, 4.084, 7.933], [7.505, 1.31, 10.194], [2.494, 6.761, 10.116], [6.951, 3.718, 11.301], [0.838, 2.396, 11.183], [6.264, 4.364, 6.174], [3.953, 6.46, 10.677], [9.756, 10.336, 9.558], [0.11, 5.462, 10.231], [4.898, 4.13, 8.847], [9.784, 1.874, 11.202], [6.743, 2.852, 5.725], [3.355, 4.049, 6.308], [0.934, 3.808, 11.981], [0.94, 9.397, 7.558], [4.732, 4.597, 5.619], [8.635, 9.6, 5.707], [7.489, 8.347, 9.625], [3.531, 9.446, 22.805], [5.265, 6.706, 14.252], [-0.33, 0.556, 20.846], [1.792, 9.36, 18.774], [0.232, 6.378, 20.639], [6.3, 0.7, 24.565], [1.002, 9.444, 22.599], [-0.24, 2.446, 24.187], [6.299, 7.702, 24.576], [4.208, 8.652, 19.159], [6.299, 4.195, 24.571], [3.856, 4.2, 24.613], [3.444, 0.008, 19.18], [3.856, 7.694, 24.616], [3.535, 2.448, 22.8], [2.86, 5.157, 18.023], [4.978, 1.321, 19.651], [6.776, 6.518, 18.442], [5.873, 3.585, 18.714], [4.576, 5.924, 19.77], [5.004, 2.447, 24.194], [8.778, 9.446, 22.808], [2.692, 7.24, 18.559], [2.878, 7.135, 14.435], [6.516, 2.374, 20.321], [3.858, 0.699, 24.616], [6.251, 5.955, 22.616], [5.003, 9.446, 24.197], [9.397, 2.355, 18.945], [-0.665, 8.192, 20.455], [0.156, 2.561, 20.549], [-0.246, 5.947, 24.19], [2.248, 3.287, 17.55], [0.891, 9.549, 20.519], [1.651, 2.949, 19.419], [2.416, 7.696, 23.085], [4.999, 5.947, 24.197], [7.232, 4.217, 20.942], [4.192, 3.469, 16.75], [7.664, 7.698, 23.098], [-0.336, 4.45, 20.815], [6.249, 9.448, 22.612], [8.19, 9.492, 20.382], [3.533, 5.948, 22.797], [9.112, 4.2, 24.618], [0.696, 2.757, 16.4], [1.053, 7.7, 24.563], [4.369, 7.043, 17.214], [8.78, 5.95, 22.804], [6.393, 6.005, 20.413], [5.209, 1.961, 17.53], [2.461, 0.403, 20.894], [2.419, 4.198, 23.082], [3.652, 4.685, 14.193], [6.742, 9.351, 19.191], [1.006, 2.449, 22.599], [7.564, 0.822, 21.016], [1.053, 4.193, 24.556], [5.813, 8.322, 17.864], [2.421, 0.697, 23.082], [7.667, 4.199, 23.097], [9.113, 0.698, 24.616], [8.782, 2.45, 22.804], [-0.242, 9.444, 24.189], [3.175, 1.487, 17.799], [7.67, 0.698, 23.094], [1.053, 0.694, 24.553], [4.743, 10.168, 17.064], [4.916, 5.162, 17.722], [1.003, 5.953, 22.603], [9.11, 7.695, 24.62], [6.255, 2.452, 22.61], [6.195, 5.15, 16.019], [9.795, 1.945, 14.407], [8.123, -0.02, 13.717], [7.445, 7.615, 21.034], [1.589, 7.071, 15.398], [9.319, 8.591, 12.747], [5.662, 10.245, 15.762], [0.751, 6.403, 18.81], [6.748, 4.84, 13.584], [9.218, 6.044, 16.895], [9.098, 10.314, 18.618], [8.732, 1.214, 18.166], [-0.71, 2.548, 15.768], [8.911, 3.725, 16.045], [6.77, 9.229, 16.216], [5.161, 9.945, 14.411], [9.152, 1.289, 16.668], [3.862, 6.071, 13.817], [1.96, 7.58, 20.874], [7.71, 6.8, 14.865], [1.027, 5.702, 15.558], [0.598, 8.019, 14.639], [7.232, 1.505, 18.357], [6.551, 5.88, 14.747], [6.17, 1.221, 15.86]]}, "run_times": ["melt and quench of 2 cells with the learned potential PET-MAD, 64 runs (169 atoms): 2,009 to 7,471 s each on 4 vCPUs (AMD EPYC, Intel Xeon).", "r²SCAN relaxation, 128 runs (169 atoms): 152 to 1,384 s each on 16 vCPUs (AMD EPYC, Intel Xeon).", "HSE06 single point, 4 runs (169 atoms): 619 to 763 s each on 16 vCPUs (AMD EPYC)."]}